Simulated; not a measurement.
{"formula": "La2HgI6", "space_group": "P-31m", "property": "Bader charges", "method": {"name": "r²SCAN+rVV10, with Bader's analysis of the density", "program": "our DFT code", "known_error": "In our tests on over 100 crystals, our DFT code's and VASP's mean charges of an element differed by 0.01 e in the median, and by about 0.3 e at most, in perchlorates, where our DFT code's match a calculation with all the electrons."}, "notes": ["A Bader charge is not an oxidation state: in a salt it's usually smaller, and in an alloy it also counts how the atoms share the space.", "Our own script averages the atoms' charges, and gives any maximum of the density on a bond between two like atoms of a non-metal or metalloid to those atoms.", "The values leave out spin–orbit coupling.", "The remaining notes are on the crystal's structure and ground state.", "The gap of a halide in r²SCAN+rVV10 is typically 25 to 35% too narrow, by our tests."], "caution": "The crystal's structure or ground state is in some doubt; see the notes after the results.", "structure": {"cell": {"a": 8.176, "c": 7.599}, "sites": [["La", "2c", "1/3", "2/3", 0], ["Hg", "1b", 0, 0, 0.5], ["I", "6k", 0.3786, 0, 0.2468]], "relaxed_in": "r²SCAN+rVV10", "starting_structure": "a calculated one from the Alexandria database"}, "values": {"mean_charges_e": {"La": 1.88, "Hg": -0.02, "I": -0.62}, "mean_basin_volumes_Å3": {"La": 23.3, "Hg": 43.5, "I": 55.1}}, "ground_state": {"method": "r²SCAN+rVV10", "program": "our DFT code", "energy_above_hull_meV_per_atom": 137, "magnetic_order": "none"}, "notes_on_the_results": {"notes": ["The basins leave out 4% of the cell, where the density is under 0.001 electrons per bohr³.", "The remaining notes are on the crystal's structure and ground state.", "The crystal's relaxation moved far from the starting structure.", "The crystal's strongest bonds, judged by their lengths, formed layers before its relaxation, and now form a three-dimensional network."]}, "run_times": {"this_property": ["Our DFT code, r²SCAN+rVV10 single point with Bader charges (9 atoms, 96 k-points): 44 s on 4 vCPUs (Intel Xeon)."]}}